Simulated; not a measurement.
{"formula": "Co3RhS6", "space_group": "R-3", "property": "Bader charges", "method": {"name": "r²SCAN, with Bader's analysis of the density", "program": "our DFT code", "known_error": "In our tests on over 100 crystals, our DFT code's and VASP's mean charges of an element differed by 0.01 e in the median, and by about 0.3 e at most, in perchlorates, where our DFT code's match a calculation with all the electrons."}, "notes": ["A Bader charge is not an oxidation state: in a salt it's usually smaller, and in an alloy it also counts how the atoms share the space.", "Our own script averages the atoms' charges, and gives any maximum of the density on a bond between two like atoms of a non-metal or metalloid to those atoms."], "caution": "The crystal's structure or ground state is in some doubt; see the notes after the results.", "structure": {"cell": {"a": 5.766, "c": 16.179}, "sites": [["Co", "3a", 0, 0, 0], ["Co", "6c", 0, 0, 0.3212], ["Rh", "3b", 0, 0, 0.5], ["S", "18f", 0.0086, 0.3207, 0.5947]], "relaxed_in": "r²SCAN", "starting_structure": "a calculated one from the Alexandria database"}, "values": {"mean_charges_e": {"Co": 0.8, "Rh": 0.6, "S": -0.5}, "mean_basin_volumes_Å3": {"Co": 9.1, "Rh": 14.2, "S": 19.0}}, "ground_state": {"method": "r²SCAN", "program": "our DFT code", "energy_above_hull_meV_per_atom": 58, "magnetic_order": "none"}, "notes_on_the_results": {"notes": ["The remaining notes are on the crystal's structure and ground state.", "In r²SCAN, a gap as narrow as this crystal's is often half the real one, or less."]}, "run_times": {"this_property": ["Our DFT code, r²SCAN single point with Bader charges (10 atoms, 675 k-points): 12 s on 16 vCPUs (AMD EPYC)."]}}